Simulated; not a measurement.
{"formula": "Si(CN2)2", "space_group": "Pn-3m", "property": "a calculation that gave no result", "of": {"calculation": "a search for hops in a learned potential", "settings": {"ion": "N", "by": "vacancy"}}, "method": {"name": "a search for hops in a learned potential, for the crystal as relaxed in r²SCAN", "program": "UPET 0.3.1, and the DFT code"}, "notes": ["The remaining notes are on the crystal's structure and ground state.", "The gap in r²SCAN is typically 20 to 30% too narrow, by our tests."], "structure": {"origin_choice": 2, "cell": {"a": 6.641}, "sites": [["Si", "2a", 0.25, 0.25, 0.25], ["C", "4b", 0, 0, 0], ["N", "8e", 0.1043, 0.1043, 0.1043]], "relaxed_in": "r²SCAN", "starting_structure": "a calculated one from the Materials Project"}, "ground_state": {"method": "r²SCAN", "program": "dft", "energy_above_hull_meV_per_atom": 222, "magnetic_order": "none"}, "notes_on_the_results": {"notes": ["No barrier is given for N by vacancies, since the search in the learned potential failed to reach the saddle of a hop that may decide the barrier, and a second search, in PET-OMat, gave no sound path either. So DFT had no sound path to calculate. The search ran in the learned potential PET-MAD, in a supercell of 56 atoms that repeats every 11.5 Å, with the crystal's lattice held. The potential has no notion of charge. Halfway along, and roughly relaxed by the potential in the smaller cell, 2 hops whose saddles weren't reached lie at 1.28 eV and 1.45 eV (though its saddle is probably over 2.59). The search broke down there, so that is no result. One of their bands had its highest image at 3.36 eV when given up, which is no result either. The search was then repeated with PET-OMat as the potential. Halfway along, and roughly relaxed by the potential in the smaller cell, one hop whose saddle wasn't reached lies at 0.64 eV. The search broke down there, so that is no result. Every barrier, place, length and energy here, but the perfect crystal's, comes from structures that the learned potential relaxed and DFT didn't. Fixed settings of the search for hops, unless a run says otherwise: BFGS relaxes the defect's forms to 0.015 eV/Å or for 150 steps, whichever comes first. Each hop is first relaxed halfway along, in up to 5 of the roomiest ways past the atoms in between. Only hops that may bear on a barrier, and a few more, get a band, by one of those ways. Another way gets one only if its middle lies below that band's top, so a lower way can be missed. A band starts with 5 to 9 images between its ends, and has springs of 1 eV/Å² and the improved tangent. FIRE moves it to 0.3 eV/Å or for 25 steps, and then, with its top image climbing and looser limits for the others, to 0.04 eV/Å or for 80 steps. A band that passes a resting place is split there. A top image that hasn't settled is then moved on its own, by BFGS. A hop is given up if its ends relax to other places, if over 0.12 eV/Å is left on its top image, or if an atom jumps over 2.2 Å between images. In a larger cell BFGS relaxes each form and saddle to 0.01 eV/Å or for 110 steps, with a saddle kept from moving along its band. Any band still running 120 minutes into the search is stopped, and so is any relaxation at 180 minutes. Within one search, any second potential only recalculates the energies, with no atom moved, and its figures aren't given here."]}, "run_times": {"this_calculation": ["The learned potential PET-MAD, relaxations and nudged elastic bands for a vacancy's hops, then single points of the smaller cell in PET-OMat (55 atoms, minima and saddles relaxed again with 223 atoms): 4.9 min on 16 vCPUs (AMD EPYC).", "The learned potential PET-OMat, relaxations and nudged elastic bands for a vacancy's hops, then single points of the smaller cell in PET-MAD (55 atoms, minima and saddles relaxed again with 223 atoms): 24 min on 16 vCPUs (AMD EPYC).", "Together these used 7.6 vCPU-hours."]}}